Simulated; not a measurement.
{"material": "amorphous Cu₄₄Zr₄₄Al₈Co₂Hf₂", "nominal_atomic_percent": {"Al": 8.0, "Co": 2.0, "Cu": 44.0, "Hf": 2.0, "Zr": 44.0}, "how_its_cells_were_made": "The learned potential PET-OMat-S 1.0 cooled 6 melts of about 100 atoms (starting temperature 2100 to 2200 K) at 23 to 24 K/ps, with its pressure corrected to DFT's, to 45% of their starting temperature, and then to 300 K in a few ps. VASP, in r²SCAN at one k-point, with collinear spin from a ferromagnetic start, then relaxed each glass's atoms and volume at 0 K. So fast a quench leaves more disorder than a real glass has, and the composition may really crystallise or unmix.", "cell": "Number 1 of 6. One cell's values scatter about the glass's.", "atoms_in_the_cell": {"Al": 8, "Co": 2, "Cu": 44, "Hf": 2, "Zr": 44}, "structure": {"method": "A learned potential's quench, relaxed in r²SCAN by VASP.", "cubic_cell_side_angstrom": 11.966, "positions_angstrom": {"Al": [[11.19, 3.74, 3.47], [5.67, 9.45, 2.51], [9.7, 7.81, 4.94], [2.0, 7.83, 7.52], [8.12, 2.72, 6.6], [2.27, 0.8, 10.06], [3.08, 3.47, 9.47], [8.75, 7.35, 7.4]], "Co": [[11.82, 6.85, 11.45], [1.41, 9.44, 5.69]], "Cu": [[6.27, 6.34, 7.34], [1.91, 11.29, 3.21], [2.83, 6.13, 9.43], [7.37, 4.92, 5.58], [0.11, 0.45, 8.1], [9.94, 11.43, 8.81], [10.96, 3.3, 11.1], [3.11, 1.15, 4.29], [9.74, 3.75, 1.44], [6.3, 5.08, 3.35], [7.02, 2.38, 9.01], [6.21, 10.09, 9.77], [7.08, 7.46, 2.04], [9.81, 11.05, 0.99], [0.99, 1.96, 3.36], [7.61, 0.08, 1.49], [1.6, 8.78, 3.29], [1.61, 10.86, 11.51], [11.82, 2.19, 1.2], [4.95, 10.47, 7.41], [0.86, 4.95, 10.23], [4.6, 7.94, 6.15], [1.58, 2.88, 11.42], [11.92, 7.19, 6.06], [6.68, 8.87, 7.2], [4.84, 0.55, 6.03], [8.35, 9.65, 8.68], [4.9, 5.46, 5.22], [0.17, 11.67, 1.66], [7.66, 0.83, 4.28], [0.53, 5.07, 4.9], [6.35, 10.56, 5.15], [0.19, 10.31, 9.61], [8.9, 3.04, 4.32], [3.7, 10.2, 10.4], [9.44, 1.6, 0.38], [1.81, 7.2, 1.29], [9.44, 8.19, 2.46], [2.02, 5.11, 2.84], [0.58, 2.69, 9.12], [0.05, 7.21, 8.8], [8.67, 9.72, 6.07], [3.74, 5.83, 7.25], [7.93, 4.71, 8.18]], "Hf": [[7.27, 2.58, 2.01], [0.27, 4.78, 0.92]], "Zr": [[7.31, 11.94, 7.32], [10.17, 8.71, 10.26], [11.31, 10.02, 3.99], [11.23, 9.49, 7.2], [2.48, 6.91, 4.94], [5.42, 5.16, 9.82], [3.2, 5.18, 0.0], [9.81, 0.3, 6.01], [10.04, 5.1, 6.06], [11.76, 2.6, 6.17], [1.77, 8.24, 10.61], [9.85, 2.21, 8.76], [6.78, 7.63, 4.76], [4.58, 8.13, 8.77], [5.27, 11.49, 0.11], [7.8, 9.38, 0.19], [2.7, 3.59, 5.04], [7.45, 7.23, 9.91], [2.31, 10.57, 7.99], [11.66, 9.12, 0.9], [1.22, 4.93, 7.49], [5.22, 3.56, 7.39], [9.51, 6.49, 0.3], [11.69, 6.85, 3.14], [3.09, 9.73, 1.45], [5.13, 0.33, 2.94], [6.27, 5.27, 0.68], [2.48, 1.05, 1.1], [8.81, 5.55, 3.17], [4.94, 0.65, 9.12], [8.21, 3.63, 11.01], [4.96, 7.95, 11.77], [7.99, 0.24, 10.62], [10.24, 5.42, 9.38], [10.21, 1.02, 3.01], [11.45, 0.46, 11.03], [5.83, 2.76, 4.75], [2.67, 1.66, 7.27], [4.31, 6.83, 2.56], [8.32, 10.36, 3.42], [4.25, 3.41, 2.36], [3.68, 10.1, 4.92], [5.13, 2.59, 11.57], [0.81, 0.03, 5.46]]}}, "density": {"method": "The volume that VASP's r²SCAN gave after the learned potential's quench.", "known_error": "Against 31 measured amorphous metals it was 3% high on average, and its root-mean-square error in a change was 9%.", "g_per_cm3": 7.27}}